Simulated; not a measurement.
{"formula": "ZnAlPSe", "space_group": "R3m", "property": "point defect", "of": {"defect": "F on Se's site"}, "method": {"name": "HSE06 supercell at one k-point, with the atoms held where r²SCAN left them after a search in PBEsol, and corrected for its size", "program": "VASP 6.6.1, with our DFT code for the band gap and the permittivities, and pydefect 0.10.1 for the correction"}, "notes": ["Charges from +1 to −3 were calculated, in a supercell of 48 atoms whose images lie 10.4 Å apart. There, at one mean-value k-point, away from Γ, VASP relaxed 20 defect structures with PBEsol, and then, with r²SCAN, the best at each charge that the defect held. A relaxation stops, often at its first step in the second functional, once it is predicted to gain under 4 meV more in the first or 8 meV in the second, and that gain is counted. One that runs out of steps may have up to 50 meV left. The size correction (after Kumagai and Oba) uses a static permittivity of 9.4 to 9.6 by axis.", "Only the nearest neighbours are listed, so longer bonds may be left out.", "The remaining notes are on the crystal's structure and ground state.", "The gap in r²SCAN is typically 20 to 30% too narrow, by our tests."], "caution": "Some of these results are doubtful; see the notes after them.", "structure": {"cell": {"a": 3.924, "c": 19.337}, "sites": [["Zn", "3a", 0, 0, 0], ["Al", "3a", 0, 0, 0.4908], ["P", "3a", 0, 0, 0.1207], ["Se", "3a", 0, 0, 0.617]], "relaxed_in": "r²SCAN", "starting_structure": "a calculated one, made by putting other elements into a structure from the Materials Project or the Crystallography Open Database and relaxing it with the learned potential PET-OMat"}, "values": {"host_band_gap_eV": 2.91, "stable_charges": [1, -1], "transition_levels": [{"charges": "+1/-1", "above_valence_band_eV": 2.06, "below_conduction_band_eV": 0.85}]}, "ground_state": {"method": "r²SCAN", "program": "our DFT code", "energy_above_hull_meV_per_atom": 9, "magnetic_order": "none"}, "notes_on_the_results": {"notes": ["VASP then ran HSE06 on four of the defect's structures and on the perfect cell, with the atoms held. Those are the states that were stable in r²SCAN or might become so, and the hybrid hasn't tested any other charge. The valence-band top is the perfect cell's highest level, moved by r²SCAN's step from its k-point to the true top, and the gap of 2.9 eV is HSE06's by our DFT code.", "As the Fermi level rises through the gap, the defect's charge goes from +1 to −1. (+1/−1) lies 2.06 eV above the valence-band top and 0.85 eV below the conduction-band bottom. It takes more than one electron at once (negative U), and there the charge 0 lies 0.35 eV higher.", "Counting from the valence-band top, the study from r²SCAN's energies, in the same gap, has (+1/−1) at 2.00 eV.", "At a charge of +1, it has 1 Al at 1.73 Å, where Se had 1 Al at 2.44 Å and 3 Zn at 2.46 Å (of which 3 Zn are now 2.91 to 3.13 Å away), and lies 0.6 Å off the site. At a charge of −1, it has 1 Al at 1.75 Å and 1 Zn at 2.18 Å, where Se had 1 Al at 2.44 Å and 3 Zn at 2.46 Å (of which 2 Zn are now 2.96 to 2.99 Å away), and lies 1.2 Å off the site, and 2 Zn atoms have moved 0.7 Å towards the defect's site.", "HSE06 often makes so wide a gap too narrow, by a few tenths of an eV or, in the widest, by over 2 eV, so levels may lie further from one edge or both than is given, and one just inside the true gap may be missed."], "on_the_method": {"known_error": "Twenty donors' levels were 0.13 eV from measured ones on average, but the eight deeper than 0.1 eV were 0.3 off and the worst 1.2."}}, "run_times": {"this_property": ["Our DFT code, r²SCAN single point (4 atoms, 108 k-points): 4 s on 4 vCPUs (Intel Xeon 6975P-C).", "Our DFT code, HSE06 single point (4 atoms, 108 k-points): 13 s on 16 vCPUs (AMD EPYC).", "Our DFT code, r²SCAN single point with band energies (4 atoms, 256 k-points, bands at 4 k-points): 7 s on 4 vCPUs (AMD EPYC).", "Our DFT code, r²SCAN DFPT Γ-point phonons, permittivity and Born charges with their ground state (4 atoms, 196 k-points, further k-points of its own for the field's response): 34 s on 4 vCPUs (AMD EPYC).", "pydefect, finite-size charge corrections, 24 runs: 2 to 3 s each on 4 vCPUs (AMD EPYC), summing to 56 s.", "Its runs, timed or not, include those on the perfect crystal, and the semilocal search for the defect's structures."]}}